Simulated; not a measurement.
{"formula": "InV3O9", "space_group": "C2/c", "property": "surface energy and band edges", "of": {"face": "(1 1 0)", "terminations": ["O, with O (out of InO2) at 1.18 Å, V at 1.40 Å, O at 1.85 Å, O at 2.09 Å and O at 2.70 Å beneath it as cut", "O, with InO (out of InO2) at 1.18 Å, V at 1.39 Å, O at 1.85 Å, O at 2.09 Å and O at 2.70 Å beneath it as cut"]}, "method": {"name": "r²SCAN on a slab", "program": "dft"}, "notes": ["The cut isn't flat, but goes round some atoms.", "The cut breaks 7.0 In–O (2.13 to 2.15 Å) bonds per nm², for the two new faces together.", "The slab's two sides differ, so its energy and stress are their means, and any pair of numbers is in the order of the terminations.", "The slab is bare and stoichiometric. A learned potential (PET-OMat) chose its cut.", "The remaining notes are on the crystal's structure and ground state.", "In our tests on thirteen oxides of pentavalent V, the gap in r²SCAN was from 13% narrower than the measured one to 30% wider, and more often wider."], "caution": "Some of these results are doubtful; see the notes after them.", "values": {"mean_surface_energy_J_per_m2": null, "ionisation_energy_eV": null, "electron_affinity_eV": null}, "structure": {"cell": {"a": 14.443, "b": 7.193, "c": 10.341, "beta": 125.92}, "sites": [["In", "4c", 0.25, 0.25, 0], ["V", "4e", 0, 0.4651, 0.25], ["V", "8f", 0.1159, 0.1016, 0.1773], ["O", "4a", 0, 0, 0], ["O", "8f", 0.0692, 0.3217, 0.193], ["O", "8f", 0.0967, 0.4039, 0.9025], ["O", "8f", 0.1534, 0.0296, 0.8324], ["O", "8f", 0.2252, 0.1266, 0.1666]], "relaxed_in": "r²SCAN", "starting_structure": "a calculated one from the Alexandria database", "slab": {"atoms": 78, "thickness_A": 18.4, "surface_cell": {"a": 8.07, "b": 9.19, "gamma": 106.7}}}, "ground_state": {"method": "r²SCAN", "program": "dft", "energy_above_hull_meV_per_atom": 2, "magnetic_order": "none"}, "notes_on_the_results": {"notes": ["As cut, the slab has an electric field inside, from a polar cut or from charge that passes between its sides, and it wasn't relaxed. Another termination of this face needn't have one. Such a field tilts a slab's levels, and makes its energy depend on its thickness. So its figures are unreliable, and none is given as a value."], "on_the_method": {"known_error": "None applies, since it gives no value."}}, "run_times": {"this_property": ["The learned potential PET-OMat, first guess at the structure, which DFT may not use (26 atoms): 10 s on 4 vCPUs (AMD EPYC).", "The learned potential PET-OMat, screening and relaxations of candidate slabs, 6 runs: from 3.1 min (at most 128 atoms, 1 face) to 21 min (at most 128 atoms, 13 faces) on 16 vCPUs (AMD EPYC), summing to 52 min.", "r²SCAN single point, 15 runs: from 15 s (52 atoms, 4 k-points, cell with vacuum) to 10 min (130 atoms, 35 k-points, cell with vacuum) on 16 vCPUs (AMD EPYC), summing to 40 min.", "r²SCAN single point, 5 runs (26 atoms): from 18 s (30 k-points) to 24 s (36 k-points) on 4 vCPUs (AMD EPYC), summing to 1.7 min.", "r²SCAN relaxation in a fixed cell, 2 runs (6 k-points, cell with vacuum, 8 steps): 39 s (52 atoms) and 58 s (78 atoms) on 16 vCPUs (AMD EPYC).", "r²SCAN single point with band energies (78 atoms, 6 k-points, bands at 14 k-points, cell with vacuum): 84 s on 16 vCPUs (AMD EPYC).", "r²SCAN single point with band energies, 2 runs (26 atoms, bands at 1 k-point): 12 s (18 k-points) and 13 s (16 k-points) on 4 vCPUs (AMD EPYC).", "HSE06 single point with band energies (26 atoms, 16 k-points, bands at 2 k-points): 30 s on 16 vCPUs (AMD EPYC).", "HSE06 single point (52 atoms, 4 k-points, cell with vacuum): 69 s on 16 vCPUs (AMD EPYC).", "Together these used 26 vCPU-hours.", "These runs were for 5 cuts of its faces together."]}}